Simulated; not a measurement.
{"formula": "Li2MoO3(TeO3)", "space_group": "P2_1/c", "property": "a U for most anions' p and metals' d shells, and the gap", "method": {"name": "ACBN0, starting from the crystal as relaxed in r²SCAN", "program": "Octopus 16.4; Quantum ESPRESSO 7.5", "run_in": "PBEsol+U by ACBN0", "as_run": ["Octopus calculated a U, less its J, for each shell below, from its own orbitals and occupations by ACBN0, self-consistently in PBEsol, without spin or spin–orbit coupling and with no atom moved."], "by_quantity": ["band gap: PBEsol with ACBN0's U's"], "in_general": "ACBN0 gives most anions' p shells and most metals' filled or filling d shells a U, from their Hartree–Fock energy, self-consistently in PBEsol without spin–orbit coupling. Its orbitals aren't orthogonalised, which can change gaps by 1 eV. A magnet starts from its ground state's order, and its orbitals' states aren't searched. On 67 crystals, four magnetic, our tests missed measured gaps by 0.5 eV on average, and by up to 2.4. Octopus calculates the U's and the bands, and Quantum ESPRESSO checks the gap with the same U's. Our own scripts read the gaps from them."}, "notes": ["Octopus calculated a U, less its J, for each shell below, from its own orbitals and occupations by ACBN0, self-consistently in PBEsol, without spin or spin–orbit coupling and with no atom moved.", "The band edges were sought on the k-mesh, and at the ground state's own edges and nearest valleys."], "structure": {"cell": {"a": 5.378, "b": 13.071, "c": 8.437, "beta": 124.49}, "sites": [["Li", "4e", 0.0335, 0.0685, 0.2348], ["Li", "4e", 0.2606, 0.1458, 0.0169], ["Mo", "4e", 0.4736, 0.0892, 0.7545], ["Te", "4e", 0.1845, 0.7081, 0.9351], ["O", "4e", 0.1661, 0.055, 0.7675], ["O", "4e", 0.1943, 0.691, 0.71], ["O", "4e", 0.2179, 0.2495, 0.6908], ["O", "4e", 0.3025, 0.0209, 0.1627], ["O", "4e", 0.3107, 0.091, 0.5078], ["O", "4e", 0.3329, 0.6553, 0.4652]], "relaxed_in": "r²SCAN", "starting_structure": "a measured one from the Crystallography Open Database"}, "values": {"band_gap_by_ACBN0_in_eV": 3.11, "mean_U_of_the_most_electronegative_anion's_p_shell_by_ACBN0_in_eV": 7.8}, "notes_on_the_results": {"notes": ["Hubbard U: Mo 4d 0.37, O1 2p 7.96, O2 2p 7.49, O3 2p 7.54, O4 2p 8.02, O5 2p 7.94, O6 2p 7.61 and Te 5p 0.17 eV. No other shell gets one. A state counts towards a U by its share on that shell, so the U is smaller, often by half, where the shell's band mixes with another.", "Band gap: those U's give 3.11 eV (Quantum ESPRESSO, which checks it, gives 3.10 eV). It is indirect, and the least direct one is 3.21 eV. In plain PBEsol, on the same structure, the gap is 3.04 eV."]}, "run_times": {"this_calculation": ["Octopus, PBEsol ACBN0 self-consistent DFT+U ground state with a second run without U (40 atoms, 16 k-points, 32×42×78 real-space grid): 2.0 h on 32 vCPUs (Intel Xeon)."]}}